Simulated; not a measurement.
{"step": "cyclo[CH(SiH)CHCHCHCH]* → (Cp)* + SiH*", "abbreviations": {"Cp": "cyclopentadienyl, C5H5"}, "face": "TiSi(210)", "about": "Part of a network of reactions for the thermal atomic layer deposition of TiSi on itself. The slab was cut from the crystal at rev-vdW-DF2's lattice (a = 6.520, b = 3.632, c = 4.994 Å), and is 8.2 Å thick, with its lowest 56% of atoms held and Si outermost. In rev-vdW-DF2 it had the lowest surface energy of 38 endings of 9 low-index faces that aren't polar, each in its smallest cell, at chemical potentials midway between those of the film's equilibria with its two neighbouring solids. In rev-vdW-DF2's tests of this slab with Cl, CO and an adatom, a finer k-mesh than the energies' moved an energy of adsorption by up to 0.005 eV (0.3%), a wider cell (where the site was the same) by 0.006 eV (0.4%), and more held layers by 0.03 eV (1.6%), where the percentages are of those energies' mean size.", "method": "Plane-wave PAW DFT in our DFT code. rev-vdW-DF2 made the structures and vibrations, from starts that learned potentials proposed, and r²SCAN+rVV10, optB88-vdW and RPBE are single points on those structures. optB88-vdW is close kin to rev-vdW-DF2, so their agreement shows little, and RPBE has no dispersion, so it binds large fragments too weakly. A star marks what is adsorbed. Each fragment is alone in its cell on a clean face, where a film that grows is crowded and rough. Energies are electronic, with no zero-point energy unless they say so. The slab is Ti32Si32, with its lowest 36 atoms held, in a cell of 0.97 nm² by 25 Å, with a dipole correction. Its k-mesh is 2×2 shifted for structures and 3×3 shifted for energies, which are extrapolated from a Gaussian smearing of 0.2 eV. Each energy had a search for lower electronic states. rev-vdW-DF2's also tested for a magnet, and the other methods have spin only where it found one. Wavenumbers are with the slab held still, so by the reduced mass the stretch of a bond to one of its atoms is too low, by up to about half where that atom is much the lighter. Reactants and products are each at their lowest found, and apart, from runs that aren't among those timed here. Atoms count as bonded within 1.22 times the sum of their covalent radii plus 0.1 Å, and hollows of different stacking aren't told apart.", "search": "The learned potential PET-MAD began 18 scans and 40 guesses with the bonds half made, and refined the lowest, which it also tried at 24 other places. Another learned potential climbed from 32 copies of the lowest tops. DFT tried 5 of the lowest paths, and a lower one may exist. Moves between sites and conformers are taken to be faster than the step. One calculator jumped between all these structures, which is the likely cause of any warning on its trajectory's energy.", "known_errors": ["Against 15 barriers of small molecules on Ru, Rh, Ir and NiAl, derived from measurements (three are those of functionals that match molecular beams, one of them RPBE), the mean absolute error was 0.41 eV (46% of the mean size) in rev-vdW-DF2, 0.50 (55%) in r²SCAN+rVV10, 0.35 (39%) in optB88-vdW and 0.16 (18%) in RPBE. On average rev-vdW-DF2 put the 7 from the gas 0.56 eV (77%) too low, the 5 splittings on the surface 0.29 eV (31%) too low and the 3 recombinations 0.28 eV (22%) too high. In rev-vdW-DF2, 29 differences between them of over 0.2 eV (0.87 on average) were 58% off, and 86% had the right sign. So rev-vdW-DF2 missed our pass mark (0.2 eV and 25%, with differences under 50% off and 85% right in sign). RPBE met it. Trends between faces are barely tested. No measured case had a halogen, a precursor or a large ligand, or was on Mo or a silicide.", "A random 162 steps were searched again on PET-MAD alone, about three times as hard and from another seed. In rev-vdW-DF2 its top was over 0.1 eV lower (about 14% of a typical barrier) in 24, and that much higher in 11. Only 10 of the lower ones were converged saddles that lead to the products, and those were at most 0.5 eV lower.", "As a test of the program alone, VASP made r²SCAN+rVV10 single points on the same structures for 1099 steps of smaller fragments without spin. Its barriers differed from our DFT code's by a mean 0.004 eV (0.6% of their mean size), and by at most 0.03."], "outcome": "The top is a saddle that was converged on DFT's forces, with a negative curvature along its mode. DFT relaxations from its two sides gave the structures before and after it. Those could stop at 0.05 eV/Å, so either may be a shelf and no true minimum.", "top_above_the_reactants_eV": {"rev-vdW-DF2": 0.61, "r²SCAN+rVV10": 0.76, "optB88-vdW": 0.61, "RPBE": 0.7, "range": "0.15 eV, 22% of their mean size (0.15 eV without RPBE)"}, "reaction_energy_eV": {"rev-vdW-DF2": -0.37, "r²SCAN+rVV10": -0.27, "optB88-vdW": -0.36, "RPBE": -0.27, "range": "0.10 eV, 31% of their mean size (0.10 eV without RPBE)", "signs": "agree"}, "rates": {"about": "By transition-state theory, at kT/h over the highest in free energy of the top and the two sides, with no tunnelling, diffusion or count of equivalent paths. Where two fragments meet, a constant is per site, and is to be multiplied by both coverages. The adsorbate's atoms vibrate harmonically on a rigid slab, with imaginary modes and those under 50 cm⁻¹ raised to that, which understates the entropy of what is loosely bound.", "°C": [200, 300, 400], "forward": {"rev-vdW-DF2_zero_point_change_to_the_top_eV": -0.05, "rev-vdW-DF2_prefactor_over_the_top_at_300_°C_per_s": "1.8e+13", "log10_rate_constant_per_s": {"rev-vdW-DF2": [7.2, 8.3, 9.1], "r²SCAN+rVV10": [5.6, 7.0, 8.0], "optB88-vdW": [7.2, 8.3, 9.1], "RPBE": [6.2, 7.5, 8.4], "range": [1.6, 1.3, 1.1], "range_without_RPBE": [1.6, 1.3, 1.1]}}, "backward": {"rev-vdW-DF2_zero_point_change_to_the_top_eV": -0.08, "rev-vdW-DF2_prefactor_over_the_top_at_300_°C_per_s": "2.2e+13", "log10_rate_constant_per_s": {"rev-vdW-DF2": [3.6, 5.4, 6.6], "r²SCAN+rVV10": [3.1, 5.0, 6.3], "optB88-vdW": [3.8, 5.5, 6.7], "RPBE": [3.7, 5.5, 6.7], "range": [0.7, 0.5, 0.4], "range_without_RPBE": [0.7, 0.5, 0.4]}}}, "in_rev-vdW-DF2": {"apart": {"cyclo[CH(SiH)CHCHCHCH]*": "Si to 1 Si and 2 Ti; H to 1 Ti", "(Cp)*": "C to 1 Ti (×5)", "SiH*": "Si to 1 Si and 2 Ti; H to 1 Ti"}, "along_the_path": {"before": {"eV_against_the_top_on_the_structures_mesh": -0.59, "parting_Si1–C3_Å": 1.98, "bonded": "Si to 1 Si and 2 Ti; H to 1 Ti"}, "top": {"eV_against_the_top_on_the_structures_mesh": 0.0, "parting_Si1–C3_Å": 3.04, "bonded": "Si to 2 Si and 2 Ti; H to 1 Ti; C to 1 Ti (×2)"}, "after": {"eV_against_the_top_on_the_structures_mesh": -0.85, "parting_Si1–C3_Å": 3.45, "bonded": "Si to 2 Si and 2 Ti; H to 1 Ti; C to 1 Ti (×5)"}}, "at_the_top": {"bonds_to_the_slab_Å": {"Si1–Ti(s)": [2.53, 2.65], "Si1–Si(s)": [2.53, 2.86], "H2–Ti(s)": [1.99], "C5–Ti(s)": [2.66], "C7–Ti(s)": [2.33]}, "own_bonds_Å": {"Si1–H2": 1.58, "C3–C5": 1.42, "C5–C7": 1.42, "C7–C9": 1.44, "C3–C11": 1.41, "C9–C11": 1.41}, "bader_charge_e": -0.71, "bader_charges_e": {"Si1": 0.38, "C3": -0.07, "C5": -0.14, "C7": -0.24, "C9": -0.11, "C11": -0.06}, "work_function_eV": {"clean": 4.59, "with_it": 4.55}, "d_band_centre_of_the_bonded_atoms_when_clean_eV": 1.03, "largest_move_of_a_slab_atom_Å": 0.33, "wavenumbers_cm-1": "26i 47 69 94 118 153 187 238 254 375 577 583 689 730 736 806 810 823 862 881 985 1001 1038 1044 1110 1235 1316 1330 1397 1418 1668 3078 3101 3114 3125 3138", "structure_Å": "Si1 0.00 0.00 1.38; H2 1.09 1.13 1.54; C3 -2.47 0.53 3.07; H4 -1.74 -0.07 3.60; C5 -3.70 0.05 2.54; H6 -4.09 -0.95 2.68; C7 -4.42 1.17 2.05; H8 -5.50 1.20 1.89; C9 -3.59 2.33 2.22; H10 -3.89 3.36 1.99; C11 -2.41 1.93 2.87; H12 -1.58 2.58 3.15; Si(s) 1.76 -0.90 -0.68; Ti(s) -0.84 -0.93 -0.82; Ti(s) 1.20 1.55 -0.40; Si(s) -1.42 1.48 -0.10; Ti(s) -3.79 0.47 -0.09"}}, "run_times": ["a search for a fragment's poses with the learned potential PET-MAD (76 atoms): 519 s on 16 vCPUs (AMD EPYC).", "a search for a step's saddles with the learned potential PET-MAD (76 atoms): 538 s on 16 vCPUs (Intel Xeon).", "rev-vdW-DF2 search for a saddle and its ends in our DFT code, with the learned potential PET-MAD choosing the steps, 2 runs (76 atoms): 976 to 1,014 s each on 16 vCPUs (Intel Xeon).", "rev-vdW-DF2 relaxation of a slab in our DFT code (64 atoms): 52 s on 16 vCPUs (Intel Xeon).", "rev-vdW-DF2 single point on a slab in our DFT code, with a search for lower electronic states, 3 runs (64 to 76 atoms): 60 to 298 s each on 16 vCPUs (AMD EPYC, Intel Xeon).", "r²SCAN+rVV10 single point on a slab in our DFT code, with a search for lower electronic states, 2 runs (64 to 76 atoms): 195 to 346 s each on 16 vCPUs (AMD EPYC, Intel Xeon).", "optB88-vdW single point on a slab in our DFT code, with a search for lower electronic states, 2 runs (64 to 76 atoms): 64 to 72 s each on 16 vCPUs (Intel Xeon).", "RPBE single point on a slab in our DFT code, with a search for lower electronic states, 2 runs (64 to 76 atoms): 32 to 147 s each on 16 vCPUs (Intel Xeon).", "searches for saddles and their ends with a learned potential, and not DFT (76 atoms): 27 s on one shared H100.", "rev-vdW-DF2 force constants of an adsorbate by finite differences in our DFT code, 2 runs (76 atoms): 728 to 731 s each on 16 vCPUs (AMD EPYC, Intel Xeon)."]}